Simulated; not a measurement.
{"formula": "TlTbSe2", "space_group": "R-3m", "property": "Seebeck coefficient against doping and temperature", "of": {"carriers": "electrons"}, "method": {"name": "Boltzmann equation at a constant relaxation time, on r²SCAN's bands with spin–orbit coupling and without rVV10", "program": "VASP 6.6.1 and BoltzTraP2 26.3.1", "known_error": "In our only tests with gaps over 1 eV in r²SCAN, on three oxides and TiCoSb, whose gaps reach 2.2 eV, it fell short of all 14 measured coefficients, typically by a third."}, "notes": ["The bands are VASP's, with its own PAW files, since our DFT code can't give spin–orbit coupling with the PAW files that we made to hold 4f in the core. So their gap without the coupling can differ from the ground state's.", "BoltzTraP2 interpolated the bands from 385 k-points that symmetry leaves distinct, and misses further points near the edges by about 1 meV.", "Each mass is that of one parabolic band with as many electrons and the same conductivity or Seebeck coefficient.", "The values without an axis are for grains of all orientations side by side.", "While one sign of carrier conducts, the coefficient depends on how the relaxation time changes with energy, and not on its length. The second set of values has scattering in proportion to the density of states, which in doped crystals missed measurements by more, nearly always falling short, and sometimes had the wrong sign.", "Doping only moves the Fermi level in the static crystal's bands, which is crude at 10²¹ per cm³. Phonon drag and polarons are left out, and whether the crystal can be so doped or so heated isn't calculated.", "The remaining notes are on the crystal's structure and ground state.", "Tb is calculated as trivalent, with its 4f electrons held in the core, so their moment and levels are left out. Its PAW file is pslibrary's, regenerated with an added f projector that was set by agreement with VASP.", "The gap in r²SCAN+rVV10 is typically 20 to 30% too narrow, by our tests.", "The ground state's values with spin–orbit coupling are our DFT code's without it, plus the changes that VASP finds in r²SCAN, since our DFT code can't add it with our PAW files that hold 4f electrons in the core."], "caution": "Some of these results are doubtful; see the notes after them.", "structure": {"cell": {"a": 4.147, "c": 23.076}, "sites": [["Tl", "3a", 0, 0, 0], ["Tb", "3b", 0, 0, 0.5], ["Se", "6c", 0, 0, 0.2356]], "relaxed_in": "r²SCAN+rVV10", "starting_structure": "a calculated one from the Materials Project"}, "values": {"net_doping_per_cm3": [1e+18, 1e+19, 1e+20, 1e+21], "seebeck_coefficient_microvolt_per_K": {"300 K": [-648, -451, -257, -99], "600 K": [-743, -545, -348, -165], "900 K": [-792, -596, -398, -207]}, "seebeck_coefficient_with_scattering_by_density_of_states_microvolt_per_K": {"300 K": [-593, -395, -205, -67], "600 K": [-691, -493, -298, -124], "900 K": [-690, -548, -352, -167]}, "seebeck_coefficient_by_axis_microvolt_per_K": {"a": {"300 K": [-650, -452, -258, -97], "600 K": [-741, -543, -346, -162], "900 K": [-790, -593, -395, -204]}, "c": {"300 K": [-639, -442, -252, -118], "600 K": [-761, -563, -367, -189], "900 K": [-807, -616, -418, -225]}}, "conductivity_over_relaxation_time_1e18_per_ohm_m_s": {"300 K": [0.033, 0.33, 3.2, 28], "600 K": [0.029, 0.29, 2.9, 27], "900 K": [0.027, 0.27, 2.6, 26]}, "conductivity_over_relaxation_time_by_axis_1e18_per_ohm_m_s": {"a": {"300 K": [0.044, 0.44, 4.3, 38], "600 K": [0.038, 0.38, 3.8, 36], "900 K": [0.035, 0.35, 3.5, 33]}, "c": {"300 K": [0.011, 0.11, 1.0, 8.9], "600 K": [0.0098, 0.097, 0.97, 9.8], "900 K": [0.0099, 0.099, 0.99, 10]}}, "undoped_seebeck_coefficient_microvolt_per_K": {"900 K": 373}, "undoped_seebeck_coefficient_with_scattering_by_density_of_states_microvolt_per_K": {"900 K": 765}, "undoped_seebeck_coefficient_by_axis_microvolt_per_K": {"a": {"900 K": 116}, "c": {"900 K": 704}}, "undoped_conductivity_over_relaxation_time_1e18_per_ohm_m_s": {"900 K": 0.0018}, "undoped_conductivity_over_relaxation_time_by_axis_1e18_per_ohm_m_s": {"a": {"900 K": 0.0015}, "c": {"900 K": 0.0023}}, "undoped_carriers_of_each_sign_per_cm3": {"900 K": 1.6e+16}, "fermi_level_above_the_conduction_band_bottom_eV": {"300 K": [-0.13, -0.07, -0.01, 0.09], "600 K": [-0.32, -0.2, -0.08, 0.07], "900 K": [-0.53, -0.35, -0.17, 0.03]}, "conductivity_mass_in_electron_masses": {"300 K": [0.86, 0.87, 0.88, 1.0], "600 K": [0.98, 0.98, 0.99, 1.0], "900 K": [1.1, 1.1, 1.1, 1.1]}, "seebeck_mass_in_electron_masses": {"300 K": [3.3, 3.3, 3.3, 3.6], "600 K": [3.5, 3.5, 3.5, 3.5], "900 K": [3.4, 3.4, 3.4, 3.4]}, "highest_power_factor_over_relaxation_time_1e10_W_per_m_K2_s": {"300 K": 29, "600 K": 74, "900 K": 110}, "doping_at_that_power_factor_per_cm3": {"300 K": 5e+20, "600 K": 1e+21, "900 K": 1e+21}, "seebeck_coefficient_at_that_power_factor_microvolt_per_K": {"300 K": -136, "600 K": -165, "900 K": -207}, "gap_of_these_bands_eV": 1.42}, "ground_state": {"method": "r²SCAN+rVV10", "program": "our DFT code", "energy_above_hull_meV_per_atom": 0, "magnetic_order_without_4f_moments": "none"}, "notes_on_the_results": {"notes": ["The bands have a gap of 1.42 eV, against a gap of 1.48 eV without spin–orbit coupling. The 4f electrons of Tb are held in the core. That leaves out their moments, which would scatter the carriers, and their levels, which may lie in the gap and trap them.", "Within 0.3 eV of their bottom, the conduction bands have minima at the zone-boundary point k = (0, 0.5, 1) (3 valleys) and at the zone-boundary point k = (0, 0.5, 1) (3 valleys, 0.08 eV higher). Here k is in the reciprocal axes of the conventional cell. Valleys with a barrier of under 15 meV between them count as one.", "At 900 K and light doping, the undoped crystal's own electrons and holes shrink the second set's values, which then hang on the gap.", "The undoped values hang on the gap, and the coefficient above all on the assumption that electrons and holes have the same relaxation time. At 900 K they hold only for a perfect crystal, since a real one's defects can outnumber so few carriers. At 900 K the coefficient can be tens of μV/K off, since the sums count no state over 18 kT from the Fermi level. At 300 and 600 K the gap is too wide for the sums to give them.", "The highest power factor is sought among the dopings of 10¹⁷ to 10²¹ per cm³ that give the coefficient the carriers' own sign, and leave the Fermi level within 0.5 eV of the gap. At 600 and 900 K it is still rising at one of those limits."]}, "run_times": {"this_property": ["VASP, r²SCAN single point, 2 runs (4 atoms): 27 s (49 k-points, light settings) and 51 s (196 k-points) on 4 vCPUs (AMD EPYC).", "VASP, r²SCAN single point with band energies (4 atoms, 100 k-points, bands at 95 k-points): 81 s on 4 vCPUs (Intel Xeon).", "VASP, r²SCAN+SOC single point with band energies, 3 runs (4 atoms, 100 k-points): from 3.4 min (bands at 48 k-points) to 8.9 min (bands at 207 k-points) on 16 vCPUs, summing to 19 min.", "BoltzTraP2, band interpolation and Boltzmann transport (4 atoms, 5 bands, 385 irreducible k-points): 5 s on 4 vCPUs (AMD EPYC).", "BoltzTraP2, band interpolation and search for valleys (4 atoms, 5 bands, 385 irreducible k-points): 4 s on 4 vCPUs (AMD EPYC).", "Together these used 5.3 vCPU-hours."]}}